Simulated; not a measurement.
{"formula": "Tl4CdI6", "space_group": "P4/mnc", "property": "relaxed structure and ground state", "method": {"name": "revPBE", "program": "dft", "in_general": "The crystal is relaxed with density functional theory in a plane-wave PAW code, using revPBE, a GGA functional, with spin. DFT starts from a learned potential's guess (PET-MAD or PET-OMat) where that lies near the starting structure, and from the starting structure too where the guess goes far. A few collinear magnetic orders are tried wherever a moment survives, and the relaxation keeps the starting symmetry unless such an order lowers it. All this is at 0 K, for perfectly ordered crystals, without zero-point energy, spin–orbit coupling, a Hubbard U or long-range dispersion forces.", "caveats": ["Spin–orbit coupling, which is left out, may narrow this gap. In our tests on 202 insulators with thallium, pooled over methods from PBE and r²SCAN to hybrids and G₀W₀, it took 0.15 eV off the gap in the median, and up to 1.0."]}, "values": {"volume_Å3_per_atom": 47.99, "density_g_per_cm3": 5.32, "formation_energy_eV_per_atom": -0.666, "band_gap_eV": 2.56, "least_direct_gap_eV": 2.56, "magnetic_order": "none"}, "structure": {"cell": {"a": 10.084, "c": 10.384}, "sites": [["Tl", "8g", 0.1884, 0.6884, 0.25], ["Cd", "2a", 0, 0, 0], ["I", "4e", 0, 0, 0.2862], ["I", "8h", 0.106, 0.2947, 0]], "relaxed_in": "revPBE", "starting_structure": "a measured one from the Crystallography Open Database", "before_relaxation": {"space_group": "P4/mnc", "cell": {"a": 9.229, "c": 9.605}, "sites": [["Tl", "8g", 0.1466, 0.6466, 0.25], ["Cd", "2a", 0, 0, 0], ["I", "4e", 0, 0, 0.289], ["I", "8h", 0.1411, 0.3157, 0]]}}, "measured": ["Measured at an unlisted temperature: a = 9.229 Å and c = 9.605 Å (Wang et al., Crystal Growth & Design, 2014; COD 4510234). The relaxed volume is 29.1% larger. In the measured cell, the relaxed fractional coordinates put the farthest atom 0.55 Å from its measured place."], "notes_on_the_results": {"notes": ["Relaxed Tl₄CdI₆: space group P4/mnc, 22 atoms in the primitive cell, 47.99 Å³ per atom, 5.32 g/cm³", "Neighbours: Tl has 6 I (2 at 3.49, 2 at 3.69 and 2 at 3.95 Å). Cd has 6 I (2 at 2.97 and 4 at 3.16 Å) [CdI₆ octahedron]. I1 has 1 Cd at 2.97 Å and 4 Tl at 3.69 Å. I2 has 1 Cd at 3.16 Å and 4 Tl (2 at 3.49 and 2 at 3.95 Å).", "DFT ends in this structure from a learned potential's guess, which lay near the starting structure.", "Formation energy: −0.666 eV per atom, from hcp Tl (space group P6_3/mmc), hcp Cd (space group P6_3/mmc) and solid I₂ (space group Cmce).", "Magnetism: no moments survive from a start with parallel spins.", "Band gap (revPBE): 2.56 eV, direct, at Γ. Spin–orbit coupling, which is left out, may narrow this gap. In our tests on 202 insulators with thallium, pooled over methods from PBE and r²SCAN to hybrids and G₀W₀, it took 0.15 eV off the gap in the median, and up to 1.0."]}, "run_times": {"this_calculation": ["revPBE single point (22 atoms, 3×3×3 k-mesh, spin-polarised): 23 s on 4 vCPUs (AMD EPYC).", "revPBE relaxation, 3 runs (22 atoms): from 7 s (3×3×3 k-mesh, 2 steps) to 32 s (3×3×3 k-mesh, 9 steps) on 16 vCPUs (AMD EPYC), summing to 47 s.", "revPBE single point with band energies, 2 runs (22 atoms, 3×3×3 k-mesh): 9 s (bands at 17 k-points) and 13 s (bands at 30 k-points) on 16 vCPUs (AMD EPYC).", "Together these used 20 vCPU-minutes."]}}